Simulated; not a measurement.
{"material": "C2/m TaSb₂(001) on Pnma NiGe(011)", "family": "joints between two conductors", "design": {"substrate": "NiGe", "film": "TaSb2", "fit": 1}, "method": "One abrupt interface between two stoichiometric slabs in vacuum, at 0 K, with the film strained to the substrate. Indices are on the axes of each space group's standard setting. Each crystal was relaxed beforehand in r²SCAN+rVV10 in VASP. The learned potential PET-MAD ranked its faces and endings, and with D3 chose the arrangement, and but for magnetic metals and some other magnets set the film's thinning and inner displacements and each slab's far face, which DFT holds as they are. r²SCAN+rVV10 in our DFT code (PAW, 480 eV, dipole correction) relaxed up to 6 Å on each side of the interface, and the same atoms of each slab alone, for up to three pairs of endings. The values are those of the pair with the highest work of separation less the cost of its two cuts, which is the potential's less what the bare slabs gain in DFT.", "check_against_measurements": {"summary": "The works were compared with published values for 30 pairs. The 6 pairs of solid elements, whose values rest on estimated surface energies, were 0.27 J/m² off (root mean square), but the 24 of a metal on a carbide, nitride or boride, mostly measured as liquid drops and then raised by 28% (the median by which the solid metals' calculated surface energies exceed their liquids' measured surface tensions), were 1.3 J/m² too high on average, and their differences hardly beat predicting none (1.15 against 1.26 J/m²). The work functions of 41 faces, nearly all of elements, were 0.31 eV off, and 0.11 eV too low on average. Works between other compounds, and the distance, are unchecked. About a fifth of the library was added after this comparison: most of its magnets, ordered alloys and semimetals, every crystal of over 24 atoms, and those with Pr, Nd or a noble gas.", "properties": {"work of separation": {"bar": "missed, with an error in a change of 1.18 J/m², against a bar of 0.45 and 1.44 for predicting no change", "least_change_taken_as_resolved": "1.45 J/m²"}, "contact potential": {"bar": "missed, with an error in a change of 0.41 eV, against a bar of 0.30 and 0.82 for predicting no change", "least_change_taken_as_resolved": "0.45 eV"}}}, "warnings": ["Nothing tests how far the two crystals would react in time, or whether this interface could be grown. Other faces, endings or oxygen contents can give very different values."], "caution": "Some of these results are doubtful; see the notes after them.", "substrate": {"formula": "NiGe", "space_group": "Pnma", "lattice_lengths_A": [5.315, 3.426, 5.777], "face": "(011)", "cells_in_the_ending": 1, "outer_planes_before_relaxing": "Ge₂, Ni₂ at 0.8 Å, Ni₂ at 1.2 Å, Ge₂ at 2.0 Å", "on_the_relaxed_bare_face": "each element's outermost atom lies at a depth of 0.0 Å for Ge and 0.9 Å for Ni", "bare_work_function_eV": 4.8}, "film": {"formula": "TaSb2", "space_group": "C2/m", "lattice_lengths_A": [10.245, 3.672, 8.328], "face": "(001)", "cells_in_the_ending": 1, "outer_planes_before_relaxing": "Ta, Sb at 0.6 Å, Sb at 2.2 Å, Ta at 2.7 Å", "on_the_relaxed_bare_face": "each element's outermost atom lies at a depth of 0.0 Å for Sb and 0.1 Å for Ta", "note": "The lattice lengths are the unstrained crystal's, and the bare levels the strained film's.", "bare_work_function_eV": 3.72}, "fit": "4 cells of TaSb₂(001) on 2 of NiGe(011), with [110] along [100], in 71.4 Å² and 112 atoms; the film is strained by −0.8% and −4.3% in the plane and +1.9% along its normal", "values": {"work_of_separation_J_per_m2": 2.64, "shortest_distance_across_A": 2.54, "contact_potential_eV": -1.08}, "standard_errors": {}, "definitions": {"work_of_separation_J_per_m2": "The energy to part the interface into two relaxed slabs, with the film still strained.", "shortest_distance_across_A": "The shortest distance between an atom of the substrate and one of the film.", "contact_potential_eV": "The film's work function less the substrate's, on the bare faces that join."}, "search": ["the learned potential PET-MAD, with D3's dispersion, relaxed 48 placings of 3 pairs of endings, and has a work of separation of 2.80 J/m² for this one", "NiGe ends, before relaxing and in one cell of its face, in Ge₂, Ni₂ at 0.8 Å, Ni₂ at 1.2 Å, Ge₂ at 2.0 Å", "TaSb₂ ends, before relaxing and in one cell of its face, in Ta, Sb at 0.6 Å, Sb at 2.2 Å, Ta at 2.7 Å"], "other_endings": ["in the same DFT with TaSb₂ ending in Sb, Ta at 2.0 Å, Sb at 2.5 Å, which ranks 0.78 J/m² behind: contact potential −0.12 eV and work of separation 1.75 J/m², with a bare work function of 4.68 eV for TaSb₂ and Sb–Ni nearest across (its joined cell's furthest atom, of Sb, moved 1.62 Å; less sure, for a rearranged joined cell and a rearranged bare slab)"], "bonding": "shortest distance across 2.54 Å (Ta–Ge, the film's atom first); contacts within 1.17 times their covalent radii and 0.7 Å of both atoms' shortest: Ta–Ge 8.4 per nm² at 2.54–2.70 Å, Ta–Ni 9.8 per nm² at 2.68–3.26 Å, Sb–Ge 2.8 per nm² at 2.79–2.81 Å, Sb–Ni 1.4 per nm² at 2.87 Å", "structure": {"cell_A": [[5.315, 0.0, 0.0], [0.0, 13.433, 0.0], [0.0, 0.0, 38.4]], "symbols": "Ge Ge Ni Ni Ni Ni Ge Ge Ge Ge Ni Ni Ni Ni Ge Ge Ge Ge Ni Ni Ni Ni Ge Ge Ge Ge Ni Ni Ni Ni Ge Ge Ge Ge Ni Ni Ni Ni Ge Ge Ge Ge Ni Ni Ni Ni Ge Ge Ge Ge Ni Ni Ni Ni Ge Ge Ge Ge Ni Ni Ni Ni Ge Ge Sb Sb Ta Sb Sb Ta Sb Sb Ta Sb Sb Ta Sb Sb Ta Sb Sb Ta Sb Sb Ta Sb Sb Ta Sb Sb Ta Sb Sb Ta Sb Sb Ta Sb Sb Ta Sb Sb Ta Sb Sb Ta Sb Sb Ta Sb Sb Ta", "substrate_atoms": 64, "positions_from_the_learned_potential_A": [[1.71, 6.66, 6.65], [0.95, 3.31, 6.65], [2.63, 1.95, 7.5], [0.03, 5.31, 7.5], [2.58, 4.66, 7.71], [0.08, 1.3, 7.71], [3.67, 6.65, 8.42], [4.31, 3.29, 8.42], [1.61, 1.51, 9.53], [1.05, 4.87, 9.53], [2.72, 3.47, 10.29], [5.26, 0.11, 10.29], [2.64, 6.29, 10.62], [0.02, 2.93, 10.62], [3.68, 1.53, 11.45], [4.29, 4.89, 11.45], [1.63, 3.21, 12.4], [1.01, 6.59, 12.39], [2.68, 5.19, 13.18], [5.3, 1.8, 13.24], [2.63, 1.25, 13.57], [0.05, 4.65, 13.54], [3.69, 3.24, 14.29], [4.27, 6.6, 14.34], [1.67, 4.92, 15.32], [1.01, 1.49, 15.38], [2.69, 0.15, 16.2], [0.0, 3.51, 16.06], [2.58, 2.92, 16.36], [0.09, 6.22, 16.4], [3.66, 4.89, 17.1], [4.32, 1.65, 17.1], [1.71, 13.38, 6.65], [0.95, 10.02, 6.65], [2.63, 8.67, 7.5], [0.03, 12.03, 7.5], [2.58, 11.38, 7.71], [0.08, 8.02, 7.71], [3.67, 13.37, 8.42], [4.31, 10.01, 8.42], [1.61, 8.23, 9.53], [1.05, 11.59, 9.53], [2.72, 10.19, 10.29], [5.26, 6.83, 10.29], [2.64, 13.01, 10.62], [0.02, 9.65, 10.62], [3.68, 8.24, 11.45], [4.29, 11.6, 11.45], [1.64, 9.93, 12.41], [1.03, 13.26, 12.42], [2.68, 11.88, 13.28], [5.28, 8.56, 13.26], [2.61, 7.97, 13.53], [0.02, 11.3, 13.57], [3.65, 9.92, 14.41], [4.3, 13.28, 14.39], [1.6, 11.59, 15.42], [1.06, 8.28, 15.38], [2.7, 6.89, 16.23], [5.25, 10.22, 16.18], [2.66, 9.56, 16.59], [0.02, 12.97, 16.51], [3.53, 11.63, 17.19], [4.46, 8.15, 17.27], [1.5, 8.92, 31.75], [2.8, 11.37, 31.0], [2.56, 9.33, 29.0], [5.21, 10.27, 28.45], [2.55, 11.23, 26.81], [1.2, 8.84, 26.22], [5.05, 10.21, 24.23], [2.53, 9.33, 23.68], [1.04, 10.7, 21.69], [3.7, 11.59, 21.15], [2.29, 9.28, 19.43], [4.93, 10.19, 18.9], [0.17, 12.28, 31.75], [1.48, 1.3, 31.0], [1.23, 12.69, 29.0], [3.88, 0.2, 28.45], [1.22, 1.16, 26.81], [5.19, 12.19, 26.22], [3.72, 0.13, 24.23], [1.2, 12.69, 23.68], [5.06, 0.59, 21.69], [2.4, 1.5, 21.14], [1.05, 12.6, 19.39], [3.71, 0.05, 19.03], [4.16, 2.2, 31.75], [0.15, 4.65, 31.0], [5.22, 2.61, 29.0], [2.55, 3.55, 28.45], [5.2, 4.52, 26.81], [3.86, 2.12, 26.22], [2.39, 3.49, 24.23], [5.19, 2.61, 23.68], [3.7, 3.95, 21.69], [1.04, 4.92, 21.09], [5.14, 2.54, 19.57], [2.47, 3.41, 18.97], [2.83, 5.56, 31.75], [4.13, 8.01, 31.0], [3.89, 5.97, 29.0], [1.23, 6.91, 28.45], [3.87, 7.87, 26.81], [2.53, 5.48, 26.22], [1.06, 6.85, 24.23], [3.86, 5.97, 23.68], [2.34, 7.36, 21.69], [5.0, 8.29, 21.11], [3.71, 5.94, 19.62], [1.01, 6.84, 18.86]], "relaxed_positions_A": [[1.71, 6.66, 6.65], [0.95, 3.31, 6.65], [2.63, 1.95, 7.5], [0.03, 5.31, 7.5], [2.58, 4.66, 7.71], [0.08, 1.3, 7.71], [3.67, 6.65, 8.42], [4.31, 3.29, 8.42], [1.61, 1.51, 9.53], [1.05, 4.87, 9.53], [2.72, 3.47, 10.29], [5.26, 0.11, 10.29], [2.64, 6.29, 10.62], [0.02, 2.93, 10.62], [3.68, 1.53, 11.45], [4.29, 4.89, 11.45], [1.64, 3.19, 12.4], [1.0, 6.57, 12.41], [2.69, 5.17, 13.21], [5.31, 1.77, 13.23], [2.64, 1.21, 13.57], [0.07, 4.63, 13.55], [3.7, 3.22, 14.28], [4.27, 6.57, 14.4], [1.74, 4.88, 15.41], [1.02, 1.41, 15.37], [2.72, 0.12, 16.17], [0.05, 3.45, 15.99], [2.61, 2.82, 16.33], [0.1, 6.16, 16.44], [3.8, 4.73, 17.17], [4.38, 1.6, 17.08], [1.71, 13.38, 6.65], [0.95, 10.02, 6.65], [2.63, 8.67, 7.5], [0.03, 12.03, 7.5], [2.58, 11.38, 7.71], [0.08, 8.02, 7.71], [3.67, 13.37, 8.42], [4.31, 10.01, 8.42], [1.61, 8.23, 9.53], [1.05, 11.59, 9.53], [2.72, 10.19, 10.29], [5.26, 6.83, 10.29], [2.64, 13.01, 10.62], [0.02, 9.65, 10.62], [3.68, 8.24, 11.45], [4.29, 11.6, 11.45], [1.64, 9.9, 12.42], [1.03, 13.23, 12.42], [2.68, 11.85, 13.31], [5.29, 8.53, 13.29], [2.61, 7.94, 13.55], [0.02, 11.26, 13.56], [3.64, 9.88, 14.44], [4.32, 13.23, 14.39], [1.59, 11.54, 15.46], [1.05, 8.23, 15.46], [2.7, 6.85, 16.3], [5.22, 10.2, 16.25], [2.66, 9.53, 16.67], [0.0, 12.91, 16.52], [3.49, 11.64, 17.25], [4.44, 8.11, 17.35], [1.44, 9.05, 31.79], [2.75, 11.5, 31.03], [2.5, 9.46, 29.04], [5.15, 10.4, 28.49], [2.49, 11.37, 26.85], [1.14, 8.97, 26.26], [4.99, 10.34, 24.26], [2.47, 9.46, 23.72], [1.01, 10.82, 21.72], [3.68, 11.71, 21.18], [2.26, 9.38, 19.51], [4.91, 10.27, 18.91], [0.11, 12.41, 31.79], [1.42, 1.43, 31.03], [1.18, 12.82, 29.04], [3.82, 0.33, 28.49], [1.16, 1.29, 26.85], [5.13, 12.33, 26.26], [3.66, 0.27, 24.26], [1.15, 12.82, 23.72], [5.0, 0.72, 21.7], [2.34, 1.66, 21.14], [0.98, 12.7, 19.45], [3.64, 0.16, 19.03], [4.1, 2.34, 31.79], [0.09, 4.79, 31.03], [5.16, 2.75, 29.04], [2.5, 3.69, 28.49], [5.14, 4.65, 26.85], [3.8, 2.25, 26.26], [2.33, 3.62, 24.26], [5.13, 2.75, 23.72], [3.61, 4.12, 21.72], [0.96, 5.07, 21.14], [5.0, 2.69, 19.57], [2.33, 3.63, 19.02], [2.77, 5.69, 31.79], [4.07, 8.15, 31.03], [3.83, 6.11, 29.04], [1.17, 7.05, 28.49], [3.81, 8.01, 26.85], [2.47, 5.61, 26.26], [1.0, 6.98, 24.26], [3.8, 6.11, 23.72], [2.29, 7.49, 21.74], [4.98, 8.42, 21.16], [3.61, 6.08, 19.63], [0.96, 6.95, 18.92]], "largest_force_eV_per_A": 0.055}, "notes_on_the_results": {"warnings": ["TaSb₂ has few states at its Fermi level, which its faces, strain or doping can therefore move, and it's calculated without spin–orbit coupling."]}, "run_times": ["structure search with the learned potential PET-MAD and D3 (112 atoms): 160 s on 16 vCPUs (Intel Xeon).", "r²SCAN+rVV10 relaxation of a slab in our DFT code, 5 runs (48 to 112 atoms): 88 to 707 s each on 16 vCPUs (AMD EPYC, Intel Xeon).", "r²SCAN+rVV10 single point of a slab in our DFT code, 2 runs (112 atoms): 312 to 401 s each on 60 vCPUs (AMD EPYC).", "r²SCAN+rVV10 single point of a slab in our DFT code, 3 runs (48 to 64 atoms): 102 to 157 s each on 16 vCPUs (AMD EPYC)."]}